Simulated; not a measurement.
{"formula": "LaScPd6", "space_group": "P4/mmm", "property": "plasma frequency and Fermi velocity", "method": {"name": "r²SCAN", "program": "The DFT code and BoltzTraP2 26.3.1", "known_error": "In our tests on 28 metals, its plasma frequencies missed the measured ones by 13% in the median and were mostly too high, most of all in the magnets Fe and FeSn, at 1.7 and 2.6 times the measured."}, "notes": ["BoltzTraP2 interpolated the bands from 160 irreducible k-points. The sums over the Fermi surface are at 300 K, without spin–orbit coupling. The plasma frequency is Drude's, unscreened. All electrons are taken to have one mean free path λ, which isn't calculated. Correlations that make electrons heavier are left out."], "structure": {"cell": {"a": 4.106, "c": 8.115}, "sites": [["La", "1a", 0, 0, 0], ["Sc", "1b", 0, 0, 0.5], ["Pd", "1c", 0.5, 0.5, 0], ["Pd", "1d", 0.5, 0.5, 0.5], ["Pd", "4i", 0, 0.5, 0.2666]], "relaxed_in": "r²SCAN", "starting_structure": "a calculated one from the Alexandria database"}, "values": {"plasma_frequency_eV": 3.9, "rms_fermi_velocity_1e5_m_per_s": 6.04, "resistivity_times_mean_free_path_1e-16_ohm_m2": 20.3, "lowest_plasma_frequency_eV": 3.82, "highest_plasma_frequency_eV": 4.05, "resistivity_times_mean_free_path_along_best_axis_1e-16_ohm_m2": 19.8, "resistivity_times_mean_free_path_along_worst_axis_1e-16_ohm_m2": 21.2}, "ground_state": {"method": "r²SCAN", "program": "dft", "energy_above_hull_meV_per_atom": 9, "magnetic_order": "none"}, "notes_on_the_results": {"notes": ["The plasma frequency is 3.82 eV in the ab plane and 4.05 along c, with a root mean square of 3.90. On their own k-mesh, these sums have 0.27 states per eV and atom at the Fermi level.", "The resistivity times λ is 19.8 × 10⁻¹⁶ Ω m² in the ab plane and 21.2 along c, with a harmonic mean of 20.3."]}, "run_times": {"this_property": ["r²SCAN single point with band energies, 2 runs (8 atoms, 384 k-points): 18 s (bands at 65 k-points) and 18 s (bands at 160 k-points) on 4 vCPUs (AMD EPYC).", "r²SCAN single point with band energies (8 atoms, 384 k-points, bands at 320 k-points): 15 s on 16 vCPUs (AMD EPYC).", "BoltzTraP2, band interpolation and Boltzmann transport, 2 runs (8 atoms, 5 bands): 9 s (65 irreducible k-points) and 11 s (160 irreducible k-points) on 4 vCPUs (AMD EPYC).", "Together these used 7.7 vCPU-minutes."]}}